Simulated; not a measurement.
{"formula": "MgMo2O4", "space_group": "Cm", "property": "effective masses", "method": {"name": "r²SCAN+U without spin–orbit coupling or phonons, as the bare bands' conductivity masses, averaged over each edge's carriers at 300 K", "program": "The DFT code and BoltzTraP2 26.3.1"}, "notes": ["A carrier's mass is the harmonic mean over directions.", "The distance to the next band is the least at one k-point, among the states within 0.1 eV of the edge.", "The moments are held in their order, which a real crystal may have lost at 300 K. Another order, even of nearly the same energy, can halve or double a heavy mass.", "Values are capped at 50 mₑ. A heavier mass is only rough, and the interpolation's noise can make it far too light.", "These masses can depend strongly on the U, and with the same U two codes differed by a quarter in one of our tests. Real carriers in such a crystal may hop as small polarons, which are left out.", "The remaining notes are on the crystal's structure and ground state.", "The gap in r²SCAN+U may be too narrow, but a U on Mo or W can also open a gap in a crystal that is really a metal.", "r²SCAN+U can choose the wrong magnetic order, or give one to a crystal that really has none."], "caution": "Some of these results are doubtful; see the notes after them.", "structure": {"cell": {"a": 10.018, "b": 6.507, "c": 15.151, "beta": 97.69}, "sites": [["Mg", "2a", 0, 0, 0], ["Mg", "2a", 0.0149, 0, 0.2384], ["Mg", "2a", 0.0306, 0, 0.6177], ["Mg", "2a", 0.325, 0, 0.6473], ["Mg", "2a", 0.6539, 0, 0.9528], ["Mg", "2a", 0.7031, 0, 0.3264], ["Mo", "2a", 0.1957, 0, 0.4528], ["Mo", "2a", 0.2794, 0, 0.8861], ["Mo", "2a", 0.3583, 0, 0.2835], ["Mo", "2a", 0.5084, 0, 0.1117], ["Mo", "2a", 0.7361, 0, 0.5992], ["Mo", "2a", 0.8284, 0, 0.7847], ["Mo", "4b", 0.0609, 0.2517, 0.7842], ["Mo", "4b", 0.2594, 0.25, 0.114], ["Mo", "4b", 0.4594, 0.248, 0.4509], ["O", "2a", 0.0075, 0, 0.3689], ["O", "2a", 0.0226, 0, 0.8692], ["O", "2a", 0.1683, 0, 0.7302], ["O", "2a", 0.1839, 0, 0.1856], ["O", "2a", 0.3134, 0, 0.0275], ["O", "2a", 0.3901, 0, 0.5267], ["O", "2a", 0.4743, 0, 0.8487], ["O", "2a", 0.5349, 0, 0.3809], ["O", "2a", 0.6282, 0, 0.7121], ["O", "2a", 0.7017, 0, 0.1943], ["O", "2a", 0.8264, 0, 0.0435], ["O", "2a", 0.8817, 0, 0.5158], ["O", "4b", 0.0782, 0.2774, 0.0267], ["O", "4b", 0.1367, 0.2182, 0.5509], ["O", "4b", 0.2408, 0.3078, 0.8695], ["O", "4b", 0.2728, 0.2185, 0.3666], ["O", "4b", 0.3881, 0.292, 0.683], ["O", "4b", 0.4435, 0.2211, 0.2031]], "relaxed_in": "r²SCAN+U (U = 2.7 eV on Mo)", "starting_structure": "a calculated one from the Materials Project"}, "values": {"electron_mass_mₑ": 2.8, "electron_masses_by_direction_mₑ": {"along b": 1.6, "along a": 2.3, "normal to the ab plane": "over 50"}, "electron_density_of_states_mass_mₑ": 1.8, "effective_density_of_conduction_states_at_300_K_per_cm3": 6.3e+19, "distance_to_the_next_conduction_band_of_its_spin_eV": 0.36, "hole_mass_mₑ": 3.8, "hole_masses_by_direction_mₑ": {"along b": 1.6, "along a": 6.8, "normal to the ab plane": "over 50"}, "hole_density_of_states_mass_mₑ": 2.6, "effective_density_of_valence_states_at_300_K_per_cm3": 1e+20, "distance_to_the_next_valence_band_of_its_spin_eV": 0.19}, "ground_state": {"method": "r²SCAN+U", "program": "dft", "energy_above_hull_meV_per_atom": 68, "magnetic_order": "antiferromagnetic"}, "notes_on_the_results": {"notes": ["Electrons: 1.55 mₑ along b, 2.26 along a and over 100000 normal to the ab plane, with a harmonic mean of 2.76. Their density-of-states mass, with all bands and valleys, is 1.84 mₑ. At the edge's own wavevector, the next band of its spin lies 0.48 eV higher. Among the states within 0.1 eV of the edge, that vertical distance falls to about 0.36 eV.", "Holes: 1.58 mₑ along b, 6.75 along a and over 100000 normal to the ab plane, with a harmonic mean of 3.83. Their density-of-states mass, with all bands and valleys, is 2.58 mₑ. At the edge's own wavevector, the next band of its spin lies 0.24 eV lower. Among the states within 0.1 eV of the edge, that vertical distance falls to about 0.19 eV.", "The magnetic cell is twice as large as the crystal's primitive cell. That folds the bands, so the next band can be the same one, brought from another wavevector.", "The remaining notes are on the crystal's structure and ground state.", "The crystal's relaxation began in space group P1 with 42 atoms in the primitive cell, and ended within 0.03 Å of the higher symmetry of space group Cm.", "The crystal lies 68 meV per atom above another structure of this formula, one from the Materials Project in space group Fd-3m.", "A U works against bonds between atoms of Mo or W, and favours moments in their place. In this crystal, atoms of Mo or W have moments, and their polyhedra share edges or faces. Not all such neighbours really bond. But if these do, their moments, their couplings and the gap may be false, and a form with shorter bonds may be more stable. An oxide may also seem much more stable than it is: of 36 with such moments, the U lowered the energy above the hull in 28, and by over 100 meV per atom in 11."], "on_the_method": {"known_error": "We have no test on magnets or on bands as narrow as its holes', whose masses depend strongly on the functional and the U, and whose real carriers often hop as small polarons."}}, "run_times": {"this_property": ["r²SCAN+U single point with band energies, 7 runs (84 atoms, 48 k-points, spin-polarised): from 94 s (bands at 2 k-points) to 17 min (bands at 160 k-points) on 16 vCPUs (AMD EPYC), summing to 71 min.", "BoltzTraP2, band interpolation and Boltzmann transport (84 atoms, 12 bands, 61 irreducible k-points): 4 s on 4 vCPUs (AMD EPYC).", "Together these used 19 vCPU-hours."]}}